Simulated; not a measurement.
{"formula": "NiSeO3·2H2O", "space_group": "P2_1/c", "property": "lattice thermal conductivity", "of": {"temperature_K": 600}, "method": {"name": "the phonons' Boltzmann equation with three-phonon, four-phonon and isotope scattering but none by spins, and wave-like tunnelling between branches, on forces from r²SCAN+U", "program": "The DFT code, phono3py 4.13 and FourPhonon 1.3, with our own scripts for the force constants", "known_error": "In our tests near 300 K, some in PBEsol, crystals that were too anharmonic for this method or had imaginary modes came out at 0.3 to 4 times the measured value."}, "notes": ["The forces are those of the antiferromagnetic state that was calculated, at 0 K. Heat that the spins carry is left out, and so is their scattering of phonons. That scattering would lower the lattice's part, above all where the spins are disordered. In our test at 300 K, MnF₂, MnO and MnTe, and NiO and Fe₂O₃ with a U, came out at 0.7 to 1.4 times their measured conductivities, but Cr₂O₃ at 3.4 times.", "An element's sites are numbered in the order in which the structure lists them.", "Wavevectors q are in the reciprocal axes of the conventional cell.", "The remaining notes are on the crystal's structure and ground state.", "In our tests on oxides of divalent Mn or Ni, the gap in r²SCAN with a U was mostly too narrow, by up to 1.8 eV.", "r²SCAN+U can choose the wrong magnetic order, or give one to a crystal that really has none."], "caution": "Some of these results are doubtful; see the notes after them.", "structure": {"cell": {"a": 6.449, "b": 8.712, "c": 9.097, "beta": 125.31}, "sites": [["Ni", "4e", 0.1679, 0.1374, 0.0193], ["H", "4e", 0.0799, 0.1317, 0.6423], ["H", "4e", 0.308, 0.0758, 0.6332], ["H", "4e", 0.3049, -0.0164, 0.2969], ["H", "4e", 0.43, 0.1481, 0.3742], ["Se", "4e", 0.2349, 0.6528, 0.3363], ["O", "4e", 0.0902, 0.6715, 0.7641], ["O", "4e", 0.1402, 0.5935, 0.4692], ["O", "4e", 0.1578, 0.1408, 0.5765], ["O", "4e", 0.4078, 0.0642, 0.292], ["O", "4e", 0.4591, 0.2009, 0.0009]], "relaxed_in": "r²SCAN+U (U = 2.4 eV on Ni)", "starting_structure": "a measured one from the Crystallography Open Database"}, "values": {"conductivity_W_per_m_K": null}, "ground_state": {"method": "r²SCAN+U", "program": "dft", "energy_above_hull_meV_per_atom": 0, "magnetic_order": "antiferromagnetic"}, "notes_on_the_results": {"notes": ["The conductivity isn't settled, since the calculation gives its phonons a mean width of 15.1% of their frequencies, counting none as over 100%, which is too wide for the method, whose limit is 8%. That width may be the method's error, since the crystal has stiff bonds, with phonons up to 3608 cm⁻¹, and where such bonds swing, as in a molecular ion, this method can overstate four-phonon scattering. Without four-phonon scattering, whose calculated rates are unsure once they are so high, the mean width would be 4.8%. The fitted force constants give no imaginary phonon.", "The solution itself came to 1.93 W/(m K), as a mean over directions. That and the figures below may be far off, and count as no values. In our tests, crystals that were too anharmonic mostly came out at 0.4 to 0.9 times their measured conductivities, but CuI at 4 times. The force constants were fitted to the forces in 36 randomly displaced supercells, with Born charges found by perturbation theory with PBEsol+U, on the crystal as relaxed in that, with a U of 6.2 eV on Ni.", "By direction, the solution came to 2.43 W/(m K) along a, 1.84 along b and 1.82 along c, and its principal values are 1.50, 1.84 and 2.43. The lowest lies along the normal to a and b.", "The heat capacity is 3.30 MJ/(m³ K). In displacements as large as classical thermal motion's, the cubic forces are 26% of the harmonic ones. The strongest bonds set that figure, which says little of a loosely held atom. Over all the modes, most of which carry little heat, the phonons' widths are on average 15.1% of their frequencies, and would be 4.8% without four-phonon scattering. Four-phonon collisions make 24% of the scattering of those that carry the heat.", "Half of the heat is carried by phonons below 57 cm⁻¹, and nine tenths below 122, in a spectrum that reaches 3608 and whose widest gap runs from 1645 to 3131. Half is carried by free paths of over 11 nm, in modes that hold 0.53% of the heat capacity. Half is carried by phonons that are faster than 2.6 km/s, and half by those that live longer than 2.9 ps. These medians follow whichever modes still carry the heat, so more scattering can raise them.", "By frequency, 30% of the heat is carried below 40 cm⁻¹, and from there, in steps of 20 cm⁻¹, the shares are 25, 23, 8, 4, 2, 2 and 1%, with 5% above 180. By branch, counted from the lowest at each wavevector, the first 6 carry 25, 25, 24, 4, 5 and 2%, and the other 126 together 14%.", "These are the 8 modes with the largest shares of the heat on this mesh of 125 wavevectors, each with its number of equivalent wavevectors, its frequency, speed and lifetime, and their joint share: branch 2 at q = (0, 1/5, 0), ×2, 26 cm⁻¹, 3.3 km/s, 18 ps, 4.3%; branch 3 at q = (0, 0, 1/5), ×2, 40 cm⁻¹, 4.3 km/s, 7.3 ps, 3.8%; branch 3 at q = (1/5, 0, −1/5), ×2, 65 cm⁻¹, 5.7 km/s, 2.7 ps, 3.0%; branch 3 at q = (1/5, 1/5, −1/5), ×4, 71 cm⁻¹, 4.9 km/s, 2.3 ps, 2.9%; branch 2 at q = (0, 1/5, 1/5), ×4, 32 cm⁻¹, 2.6 km/s, 8.4 ps, 2.7%; branch 1 at q = (1/5, 1/5, −1/5), ×4, 31 cm⁻¹, 2.6 km/s, 7.4 ps, 2.6%; branch 3 at q = (0, 1/5, 0), ×2, 36 cm⁻¹, 4.5 km/s, 5.6 ps, 2.6%; branch 3 at q = (1/5, 1/5, 0), ×4, 77 cm⁻¹, 5.2 km/s, 2.0 ps, 2.6%. The modes nearest Γ also stand for the longer waves that the mesh misses, so their shares, and those of the lowest frequencies, depend on the mesh. The four-phonon rates are sampled at random, so the lifetime and share of a mode that is scattered mostly that way can be far off.", "It would be 19% higher without four-phonon scattering, the same with one isotope of each element, and the same by relaxation times. Tunnelling between modes gives 47% of it, or 0.91 W/(m K), which is left out of the shares of the heat above. Our own correction for the longest sound waves, which phono3py's mesh samples poorly, gives 11% of the conductivity. In grains of 100 nm, whose walls scatter every phonon, it is 1.79 W/(m K), or 93% as much. That includes 0.91 W/(m K) of tunnelling, which was calculated again with the walls' scattering added to the modes' widths. Of the heat in those grains, tunnelling aside, half is carried below 58 cm⁻¹ and nine tenths below 130, and the lowest three branches carry 71%. With tunnelling, the conductivity within such a grain is 2.30 W/(m K) along a, 1.69 along b and 1.69 along c. Tunnelling isn't calculated again for the mean values without four-phonon scattering and with one isotope of each element, but is held at 0.91 W/(m K).", "By the fitted force constants, the lowest optical mode at Γ is 80 cm⁻¹, moving the atoms mostly along a, with 36% of its kinetic energy on O (13% on O5 and 11% on O2), 34% on Ni and 29% on Se; and the lowest mode of the waves that double the cell, at q = (0, 1/2, 0), is 47 cm⁻¹, moving the atoms mostly along a, with 37% of its kinetic energy on Se, 35% on O and 27% on Ni. A mode can be low because its atoms are heavy, so these shares needn't show which atom is held most loosely.", "At 600 K its phonons are strongly damped. Heat then also shifts their frequencies, which is left out, and can change the value by a third or more. The widths and the four-phonon share may be too high, and the conductivity too low, since the crystal has stiff bonds, with phonons up to 3608 cm⁻¹, and where such bonds swing, as in a molecular ion, this method can overstate four-phonon scattering. Hydrogen's zero-point motion is large, and its effect on the force constants is left out. In our test, r²SCAN gave LiH 1.5 times its measured conductivity, and NaH 3 times a pressed pellet's.", "A separate calculation of its harmonic spectrum, by frozen waves, found no imaginary mode at its own wavevectors.", "The remaining notes are on the crystal's structure and ground state.", "In rougher runs, whose k-points may differ, another magnetic order lies only 1.8 meV per Ni above the one that is given, and has a gap in r²SCAN+U that is about 0.4 eV narrower."]}, "run_times": {"this_property": ["Drawing of randomly displaced supercells: 12 s on 4 vCPUs (AMD EPYC).", "r²SCAN+U single point, 40 runs (spin-polarised): from 34 s (264 atoms, 1 k-point) to 3.8 min (440 atoms, 2 k-points) on 16 vCPUs, summing to 73 min.", "PBEsol+U single point, 2 runs (88 atoms, spin-polarised): 16 s (18 k-points) and 33 s (54 k-points) on 16 vCPUs (AMD EPYC).", "PBEsol+U relaxation (88 atoms, 18 k-points, spin-polarised, 9 steps): 45 s on 16 vCPUs (AMD EPYC).", "PBEsol+U single point with band energies, 3 runs (88 atoms, 54 k-points, spin-polarised): from 39 s (bands at 10 k-points) to 1.8 min (bands at 60 k-points) on 16 vCPUs (AMD EPYC), summing to 3.7 min.", "PBEsol+U DFPT permittivity and Born charges with their ground state (88 atoms, 18 k-points, further k-points of its own for the field's response, spin-polarised): 4.4 min on 16 vCPUs (AMD EPYC).", "phono3py and FourPhonon, phonon Boltzmann transport with three-phonon scattering and randomly sampled four-phonon processes, after a fit of force constants to given forces (44 atoms, 125 three-phonon q-points): 18 min on 16 vCPUs (AMD EPYC).", "Together these used 27 vCPU-hours."]}}